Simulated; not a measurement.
{"formula": "LaAgSb2", "space_group": "P4/nmm", "property": "relaxed structure and ground state", "method": {"name": "optB86b-vdW", "program": "VASP 6.6.1", "in_general": "The crystal is relaxed with density functional theory in VASP, a plane-wave PAW code, using optB86b-vdW, a nonlocal van der Waals functional, with spin. DFT starts from a learned potential's guess (PET-MAD or PET-OMat) where that lies near the starting structure, and from the starting structure too where the guess goes far. A few collinear magnetic orders are tried wherever a moment survives, and the relaxation keeps the starting symmetry unless such an order lowers it. All this is at 0 K, for perfectly ordered crystals, without zero-point energy, spin–orbit coupling or a Hubbard U. VASP gives the energies, forces and stresses, and our own optimiser moves the atoms and the cell, with the stress corrected for the finite cutoff."}, "values": {"volume_Å3_per_atom": 26.19, "density_g_per_cm3": 7.77, "formation_energy_eV_per_atom": -0.761, "band_gap_eV": 0.0, "magnetic_order": "none"}, "structure": {"origin_choice": 2, "cell": {"a": 4.413, "c": 10.76}, "sites": [["La", "2c", 0.25, 0.25, 0.2587], ["Ag", "2a", 0.75, 0.25, 0], ["Sb", "2b", 0.75, 0.25, 0.5], ["Sb", "2c", 0.25, 0.25, 0.8283]], "relaxed_in": "optB86b-vdW", "starting_structure": "a calculated one from the Materials Project", "before_relaxation": {"space_group": "P4/nmm", "origin_choice": 2, "cell": {"a": 4.403, "c": 11.067}, "sites": [["La", "2c", 0.25, 0.25, 0.263], ["Ag", "2a", 0.75, 0.25, 0], ["Sb", "2b", 0.75, 0.25, 0.5], ["Sb", "2c", 0.25, 0.25, 0.8333]]}}, "notes_on_the_results": {"notes": ["Relaxed LaAgSb₂: space group P4/nmm, 8 atoms in the primitive cell, 26.19 Å³ per atom, 7.77 g/cm³", "Neighbours: La has 8 Sb (4 at 3.26 and 4 at 3.41 Å) and 4 Ag at 3.55 Å [distorted cuboctahedron]. Ag has 4 Sb at 2.88 Å, 4 Ag at 3.12 Å and 4 La at 3.55 Å. Sb1 has 4 Sb at 3.12 Å and 4 La at 3.41 Å. Sb2 has 4 Ag at 2.88 Å and 4 La at 3.26 Å.", "Formation energy: −0.761 eV per atom, from double hcp La (space group P6_3/mmc), fcc Ag (space group Fm-3m) and rhombohedral Sb (space group R-3m).", "Magnetism: no moments. No lower state came from starting with parallel spins.", "Band gap (optB86b-vdW): none, so it is a metal. Its electrons could fill whole bands, but these overlap the next by at least 0.71 eV. The density of states at the Fermi level, averaged over about 0.1 eV, is 0.28 per eV per atom."]}, "run_times": {"this_calculation": ["VASP, optB86b-vdW single point, 4 runs (8 atoms): from 71 s (100 k-points, light settings) to 2.3 min (256 k-points) on 16 vCPUs (AMD EPYC), summing to 7.5 min.", "The learned potential PET-OMat, finite-difference Hessian to precondition DFT's relaxation, 2 runs (8 atoms): 11 to 13 s each on 4 vCPUs (Intel Xeon).", "VASP, optB86b-vdW relaxation, 2 runs (8 atoms): 7.1 min (100 k-points, 5 steps) and 8.2 min (256 k-points, 4 steps) on 16 vCPUs (AMD EPYC).", "VASP, optB86b-vdW single point with band energies (8 atoms, 256 k-points, bands at 72 k-points): 6.1 min on 16 vCPUs (AMD EPYC).", "Together these used 7.7 vCPU-hours."]}}